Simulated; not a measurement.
{"formula": "Li4NiNbO6", "space_group": "C2", "property": "magnetic ground state among collinear orders", "method": {"name": "r²SCAN+U (U = 2.4 eV on Ni)", "program": "dft", "known_error": "On oxides and halides with a U in our tests, it told rightly whether a magnet has a net moment or is an antiferromagnet in 158 of 184, missed measured ordered moments by 0.3 μB on average, and gave an order to 10 of 11 that really have none. Its competing phases and elements may have used any of our builds. Put on one zero, their energies agreed within 0.13 meV per atom in nine of ten, but about one magnetic run in fifty ended in another state."}, "notes": ["The moments are spins alone, and a site's is that within a sphere whose radius is about 0.4 of its atom's shortest bond.", "A label such as O1 counts that element's sites, in the structure's order.", "In our tests on oxides, the gap in r²SCAN with a U missed measured ones by 0.5 eV on average, and was about as often too wide as too narrow."], "caution": "Some of these results are doubtful; see the notes after them.", "values": {"magnetic_order": "antiferromagnetic", "kind_of_order_is_decided_in_this_method": false, "net_moment_μB_per_formula_unit": 0.0, "site_moments_μB": {"Ni": [0.98, -0.98], "O1": [0.07, -0.07], "O2": [0.04, -0.04]}, "list_of_orders": [{"order": "the ground state's order (spins opposed in none of the Ni–Ni pairs at 5.01 Å, all at 5.05 Å and all at 5.09 Å)", "energy_meV_per_magnetic_atom": -0.3}, {"order": "spins opposed in all of the Ni–Ni pairs at 5.01 Å, none at 5.05 Å and half at 5.09 Å", "energy_meV_per_magnetic_atom": -0.3}, {"order": "spins opposed in all of the Ni–Ni pairs at 5.01 Å, all at 5.05 Å and half at 5.09 Å", "energy_meV_per_magnetic_atom": -0.1}, {"order": "parallel spins", "energy_meV_per_magnetic_atom": 0}]}, "structure": {"cell": {"a": 5.013, "b": 8.864, "c": 5.055, "beta": 107.94}, "sites": [["Li", "2a", 0, 0, 0], ["Li", "2a", 0, 0.3189, 0], ["Li", "2a", 0, 0.6837, 0], ["Li", "2b", 0, 0.1696, 0.5], ["Ni", "2b", 0, 0.8346, 0.5], ["Nb", "2b", 0, 0.5077, 0.5], ["O", "4c", 0.2399, 0.841, 0.2789], ["O", "4c", 0.2319, 0.6627, 0.7393], ["O", "4c", 0.2431, 0.4876, 0.2627]], "relaxed_in": "r²SCAN+U (U = 2.4 eV on Ni)", "starting_structure": "a calculated one from the Open Quantum Materials Database"}, "ground_state": {"method": "r²SCAN+U", "program": "dft", "energy_above_hull_meV_per_atom": 39}, "notes_on_the_results": {"notes": ["By their coarse meshes of k-points, the list's energies can be several meV off.", "The lowest orders that were compared lie within 1 meV per magnetic atom of each other, so in this method the crystal would order only below about 10 K, if at all, unless other pairs of spins couple more strongly.", "The magnetic order is undecided, since the lowest states are too close to rank with confidence. One of them has a net moment of 1.0 μB per formula unit, and the values are for another. Spins are parallel out to 5.01 Å, and opposed in all of the Ni–Ni pairs at 5.05 Å and in all at 5.09 Å.", "This is the lowest state found from seven collinear starts. The list's distances and energies, per Ni, are from rougher runs with fewer k-points, on the structure relaxed from parallel spins. With the full k-points, and relaxed only where that promised a gain, this state lies 0.4 meV per Ni below parallel spins. Relaxing this order promised next to no gain, so its structure is the one to which the parallel start relaxed. The gap depends on the order: in r²SCAN+U and on the same k-points, another state, with a net moment of 1.0 μB per formula unit, has a gap that is 0.18 eV narrower. In the rougher runs, an opposed order at −0.3 meV per Ni has a gap in r²SCAN+U that is 0.38 eV wider than parallel spins'. The list leaves out further states, from +0.3 up.", "The electrons with a U may settle in several states, and this is the lowest that a search found in this cell. A run that starts from free atoms' orbitals, with high parallel spins, ends instead in another insulating state with moments of 2.0 μB. That lies 61 meV per atom above the lowest state that a search of the orbitals finds, with both on a starting guess that a learned potential had relaxed and DFT hadn't."]}}